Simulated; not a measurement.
{"material": "amorphous B₀.₇Ga₀.₃O₁.₅ on monolayer MoS₂", "family": "amorphous insulators on monolayer channels", "design": {"channel": "MoS2", "host": "B", "guest": "Ga", "share": 0.3, "nitrogen": 0}, "what": "one periodic stack of amorphous B₀.₇Ga₀.₃O₁.₅ and monolayer MoS₂, with two interfaces", "formula": "Ga17Mo12B39H8O88S24", "method": "A stack is periodic, with one perfect trigonal prismatic sheet of 12 formula units between the two faces of a film of the insulator. The film was melted and quenched alone by the learned potential PET-MAD, with every mass set to 25 u, and four hydrogens on each face, which extra anions balance (two H₂O in an oxide). Restraints kept it within 21 Å, the anions apart, and each hydrogen on an anion near its face. That potential, with D3's dispersion, laid the sheet on the film and set the stack's height. Then r²SCAN+rVV10 relaxed its atoms for up to about eight steps at Γ, and r²SCAN at one other k-point lined up the sheet and the film's middle by the potentials at their atoms. The insulator's edges are medians over 6 cells of the glass alone, which PET-MAD quenched and r²SCAN relaxed. They are from PBE0 with 1/ε∞ of exact exchange, in one snapshot of PET-MAD's zero-point and 300 K vibrations. The sheet is cut from the 2H crystal, as r²SCAN+rVV10 relaxes that. Its edges are the free sheet's in HSE06, each moved as spin–orbit coupling moves r²SCAN's. The code is our DFT code, but for the crystal, the spin–orbit shifts and the glass's ε∞, which are VASP's.", "check_against_measurements": {"summary": "This method failed its check, against 20 barriers for holes by photoemission on MoS₂ and WS₂ of one or more layers. A change of insulator was 1.31 eV off (root mean square), where 0.5 was allowed and predicting no change gives 1.28. The values were 1.0 eV off, and the worst, one each of TiO₂ and ZnO, 2.5 eV. Three changes of channel on silica were 0.95 eV off, against 0.57. Six conduction edges by internal photoemission were from 0.4 eV too low to 1.4 eV too high. These figures are from before hydrogen was tethered to the anions in the melt. The channel's gap, which the barrier for electrons subtracts, is unchecked, as are the density, the permittivity and the bonds.", "properties": {}}, "caveats": ["The barriers rest on the dipoles of the film's faces, which the potential and the assumed amount of hydrogen set, and the standard errors leave that out. The potential feels no long-range field, and nothing keeps a film unpolarised. So a stack's barriers are for the film's middle, between faces whose own can differ by 2 eV. An insulator that is grown on a sheet may meet it quite differently, and its screening of the sheet's gap isn't included.", "A stack has a gap if r²SCAN gives it over 0.3 eV at its one k-point. The others are averaged in, and the mean is unsound if they are the majority.", "By our own rule, a cell is partly crystallised if its cations' strongest Bragg peak is over half a perfect crystal's. Glassy ones have 0.15 to 0.4 of it, and some lie between.", "The hybrid's gaps of these glasses can miss those of real films by about 2 eV either way. Silica's is 9.9 eV against a measured 8.9 (Afanas'ev and Stesmans, 2000).", "The quick quench leaves defects in some films, such as molecules of water, or silicon with under four anions."], "this_stack": {"electron_barrier_ev": 1.643, "hole_barrier_ev": 4.272, "r2scan_gap_at_one_k_point_ev": 2.146}, "mean_of_all_stacks": {"electron_barrier_ev": 2.111, "hole_barrier_ev": 3.804, "percent_with_a_gap": 93.75}, "partly_crystallised": false, "strongest_bragg_peak_of_the_cations": 0.18, "closest_pair_across_without_hydrogen": {"atoms": "S–O", "angstrom": 3.03}, "hydrogens_on_no_anion": 0, "oxygens_with_two_or_more_hydrogens": 1, "quench_ps": 15.3, "structure_from_learned_potential": {"lattice_angstrom": [[11.0, 0.0, 0.0], [-5.5, 9.526, 0.0], [0.0, 0.0, 27.291]], "sites_fractional": [["Mo", 0.1671, 0.6752, 0.05], ["S", 0.8341, 0.3418, 0.9928], ["S", 0.8327, 0.3416, 0.1065], ["Mo", 0.3334, 0.0089, 0.0492], ["S", 0.0005, 0.6751, 0.9928], ["S", 0.9997, 0.6759, 0.1065], ["Mo", 0.1672, 0.1751, 0.0495], ["S", 0.8338, 0.8423, 0.9923], ["S", 0.8342, 0.8433, 0.106], ["Mo", 0.3337, 0.5077, 0.0499], ["S", 0.0009, 0.1758, 0.9927], ["S", 0.0004, 0.1746, 0.1066], ["Mo", 0.5, 0.8419, 0.0495], ["S", 0.1678, 0.5084, 0.9935], ["S", 0.1675, 0.5088, 0.1071], ["Mo", 0.4997, 0.3412, 0.0494], ["S", 0.1669, 0.0089, 0.9924], ["S", 0.167, 0.0087, 0.1063], ["Mo", 0.6671, 0.6755, 0.0495], ["S", 0.3334, 0.3418, 0.9927], ["S", 0.3338, 0.3415, 0.1066], ["Mo", 0.8339, 0.0089, 0.0493], ["S", 0.4995, 0.6745, 0.9926], ["S", 0.5, 0.6751, 0.1063], ["Mo", 0.6662, 0.1749, 0.0493], ["S", 0.3331, 0.8415, 0.9925], ["S", 0.3337, 0.8434, 0.1063], ["Mo", 0.8333, 0.5083, 0.0495], ["S", 0.5, 0.1753, 0.9923], ["S", 0.4998, 0.1751, 0.1063], ["Mo", 0.0003, 0.8426, 0.0493], ["S", 0.6667, 0.5081, 0.9925], ["S", 0.6664, 0.5084, 0.1064], ["Mo", 0.0007, 0.3416, 0.0499], ["S", 0.6668, 0.0087, 0.9924], ["S", 0.6674, 0.0094, 0.1062], ["O", 0.3438, 0.0444, 0.8214], ["B", 0.0004, 0.6411, 0.7039], ["O", 0.93, 0.5321, 0.3955], ["Ga", 0.4145, 0.0079, 0.7677], ["O", 0.6939, 0.7089, 0.2037], ["O", 0.6783, 0.4043, 0.6692], ["O", 0.238, 0.1408, 0.7718], ["O", 0.9629, 0.5013, 0.307], ["B", 0.8966, 0.0909, 0.5603], ["O", 0.5682, 0.6026, 0.579], ["O", 0.777, 0.7203, 0.5327], ["O", 0.948, 0.7083, 0.3025], ["B", 0.7315, 0.6052, 0.4985], ["Ga", 0.261, 0.7572, 0.3415], ["B", 0.9535, 0.4472, 0.3532], ["O", 0.2351, 0.9293, 0.3473], ["Ga", 0.732, 0.7489, 0.4056], ["B", 0.9167, 0.2787, 0.623], ["O", 0.4679, 0.9288, 0.6578], ["O", 0.6716, 0.042, 0.3117], ["O", 0.1895, 0.2639, 0.3352], ["O", 0.699, 0.4847, 0.5214], ["O", 0.3509, 0.0209, 0.7054], ["O", 0.082, 0.832, 0.5608], ["O", 0.0086, 0.5423, 0.8129], ["B", 0.4407, 0.4069, 0.8226], ["B", 0.9421, 0.2434, 0.7831], ["B", 0.4798, 0.5534, 0.6188], ["O", 0.721, 0.6204, 0.4501], ["O", 0.2361, 0.5798, 0.8117], ["O", 0.9383, 0.0043, 0.5779], ["O", 0.7609, 0.0716, 0.4348], ["O", 0.835, 0.0649, 0.5139], ["B", 0.5365, 0.987, 0.3255], ["O", 0.173, 0.244, 0.5078], ["O", 0.3656, 0.268, 0.8414], ["B", 0.5644, 0.4941, 0.3498], ["B", 0.9687, 0.861, 0.6895], ["O", 0.579, 0.8381, 0.2071], ["O", 0.6098, 0.6383, 0.3562], ["O", 0.8145, 0.1997, 0.8041], ["O", 0.5888, 0.468, 0.8213], ["O", 0.2774, 0.1252, 0.5418], ["O", 0.295, 0.5913, 0.349], ["O", 0.5408, 0.722, 0.7685], ["O", 0.9246, 0.5053, 0.6874], ["O", 0.6538, 0.2723, 0.4469], ["O", 0.5122, 0.1546, 0.5354], ["B", 0.8084, 0.4064, 0.664], ["Ga", 0.2476, 0.6561, 0.7512], ["O", 0.9287, 0.8385, 0.3906], ["B", 0.8571, 0.1351, 0.4723], ["O", 0.9316, 0.7189, 0.698], ["O", 0.9484, 0.1075, 0.3531], ["B", 0.0676, 0.1345, 0.3298], ["B", 0.3217, 0.2853, 0.3388], ["B", 0.0125, 0.2257, 0.6947], ["Ga", 0.2124, 0.4948, 0.645], ["O", 0.6559, 0.9644, 0.7843], ["O", 0.5424, 0.5938, 0.6652], ["O", 0.1889, 0.7025, 0.5301], ["O", 0.5231, 0.653, 0.2652], ["B", 0.5383, 0.2853, 0.6675], ["B", 0.2892, 0.2354, 0.5107], ["Ga", 0.7272, 0.6237, 0.6784], ["Ga", 0.2488, 0.1306, 0.701], ["Ga", 0.5279, 0.9866, 0.5341], ["O", 0.7914, 0.6621, 0.6153], ["O", 0.9799, 0.9231, 0.4718], ["O", 0.4089, 0.8371, 0.7645], ["B", 0.0412, 0.656, 0.4145], ["O", 0.426, 0.4236, 0.3357], ["Ga", 0.9666, 0.8896, 0.5378], ["B", 0.7099, 0.6563, 0.5786], ["Ga", 0.1531, 0.3842, 0.4824], ["O", 0.471, 0.9753, 0.2218], ["O", 0.8241, 0.3076, 0.3599], ["B", 0.1608, 0.5858, 0.5579], ["Ga", 0.4736, 0.6713, 0.3253], ["O", 0.9667, 0.26, 0.4562], ["O", 0.4825, 0.0718, 0.3371], ["Ga", 0.466, 0.5661, 0.7293], ["B", 0.0225, 0.6412, 0.2958], ["O", 0.6041, 0.9504, 0.5854], ["O", 0.425, 0.2892, 0.6837], ["B", 0.6391, 0.9373, 0.4435], ["O", 0.8336, 0.4931, 0.8722], ["O", 0.1285, 0.4649, 0.5353], ["O", 0.1713, 0.6958, 0.3999], ["O", 0.6707, 0.9119, 0.6633], ["O", 0.1627, 0.7154, 0.2843], ["B", 0.6808, 0.5261, 0.7835], ["O", 0.1277, 0.7014, 0.7234], ["B", 0.8074, 0.9589, 0.6754], ["O", 0.4193, 0.5029, 0.8638], ["B", 0.1171, 0.5414, 0.8375], ["Ga", 0.731, 0.3835, 0.3968], ["O", 0.8941, 0.1995, 0.5832], ["O", 0.1128, 0.5085, 0.8857], ["Ga", 0.1926, 0.2859, 0.7719], ["O", 0.815, 0.311, 0.6345], ["B", 0.596, 0.7319, 0.2265], ["O", 0.0935, 0.9678, 0.6819], ["O", 0.9588, 0.2719, 0.7339], ["B", 0.3684, 0.0798, 0.5432], ["O", 0.3775, 0.4256, 0.7781], ["O", 0.6475, 0.4416, 0.3552], ["O", 0.0532, 0.2626, 0.8113], ["Ga", 0.5731, 0.3186, 0.494], ["B", 0.3178, 0.1496, 0.8131], ["O", 0.2494, 0.4729, 0.427], ["O", 0.0724, 0.035, 0.3021], ["B", 0.5835, 0.9356, 0.6341], ["O", 0.6435, 0.5604, 0.7402], ["B", 0.1889, 0.8176, 0.5469], ["O", 0.6282, 0.8298, 0.4171], ["O", 0.4081, 0.3139, 0.4851], ["O", 0.8368, 0.8529, 0.6884], ["O", 0.2932, 0.5568, 0.7074], ["O", 0.4556, 0.8421, 0.3299], ["Ga", 0.9194, 0.2251, 0.3885], ["B", 0.6884, 0.1041, 0.7839], ["B", 0.8818, 0.5259, 0.8254], ["B", 0.2066, 0.4956, 0.384], ["O", 0.0638, 0.4175, 0.3703], ["O", 0.8151, 0.552, 0.7879], ["O", 0.0391, 0.3256, 0.6515], ["B", 0.4592, 0.8461, 0.2143], ["O", 0.0206, 0.7383, 0.4478], ["O", 0.3527, 0.1825, 0.3484], ["O", 0.5406, 0.9256, 0.4755], ["Ga", 0.042, 0.8778, 0.3304], ["B", 0.9826, 0.8364, 0.4383], ["B", 0.3533, 0.0603, 0.3436], ["O", 0.1498, 0.2407, 0.7063], ["O", 0.3303, 0.9386, 0.5491], ["B", 0.448, 0.0368, 0.6697], ["O", 0.5289, 0.165, 0.6481], ["O", 0.1672, 0.6015, 0.6078], ["O", 0.3425, 0.4721, 0.6124], ["O", 0.3328, 0.727, 0.2136], ["O", 0.9059, 0.0925, 0.677], ["B", 0.5386, 0.8413, 0.7716], ["O", 0.5991, 0.1425, 0.7654], ["H", 0.5683, 0.0474, 0.2227], ["H", 0.7078, 0.6413, 0.2215], ["H", 0.2586, 0.7301, 0.2323], ["H", 0.7236, 0.1436, 0.3143], ["H", 0.4823, 0.5992, 0.8537], ["H", 0.7389, 0.4762, 0.8754], ["H", 0.0222, 0.4786, 0.9003], ["H", 0.3257, 0.4923, 0.8612]]}, "structure_after_r2scan": {"lattice_angstrom": [[11.0, 0.0, 0.0], [-5.5, 9.526, 0.0], [0.0, 0.0, 27.291]], "sites_fractional": [["Mo", 0.2098, 0.6881, 0.0459], ["S", 0.8768, 0.355, 0.9887], ["S", 0.8762, 0.355, 0.1029], ["Mo", 0.3763, 0.0216, 0.0457], ["S", 0.0434, 0.688, 0.9884], ["S", 0.0428, 0.6885, 0.103], ["Mo", 0.2097, 0.1883, 0.0457], ["S", 0.8764, 0.8552, 0.9883], ["S", 0.877, 0.8556, 0.1027], ["Mo", 0.3768, 0.5216, 0.0462], ["S", 0.0435, 0.1889, 0.9884], ["S", 0.043, 0.1881, 0.1029], ["Mo", 0.5432, 0.855, 0.0457], ["S", 0.2115, 0.5221, 0.9892], ["S", 0.2099, 0.5217, 0.1034], ["Mo", 0.543, 0.3549, 0.0459], ["S", 0.2099, 0.0219, 0.9884], ["S", 0.2095, 0.0213, 0.1029], ["Mo", 0.71, 0.6887, 0.0457], ["S", 0.3765, 0.3552, 0.9887], ["S", 0.3763, 0.3545, 0.1032], ["Mo", 0.8765, 0.0219, 0.0455], ["S", 0.5428, 0.688, 0.9885], ["S", 0.5436, 0.6887, 0.103], ["Mo", 0.7095, 0.1881, 0.0456], ["S", 0.3761, 0.8546, 0.9885], ["S", 0.3766, 0.855, 0.1029], ["Mo", 0.8764, 0.5218, 0.0457], ["S", 0.5428, 0.1884, 0.9884], ["S", 0.543, 0.1879, 0.103], ["Mo", 0.0431, 0.8551, 0.0455], ["S", 0.7093, 0.5215, 0.9885], ["S", 0.7099, 0.5221, 0.103], ["Mo", 0.0437, 0.3553, 0.0459], ["S", 0.7095, 0.0216, 0.9884], ["S", 0.7099, 0.0218, 0.1028], ["O", 0.3389, 0.0489, 0.8253], ["B", 0.9977, 0.6424, 0.7092], ["O", 0.9155, 0.533, 0.3926], ["Ga", 0.4052, 0.0065, 0.7719], ["O", 0.7222, 0.7476, 0.2077], ["O", 0.6807, 0.4088, 0.6733], ["O", 0.2338, 0.141, 0.7733], ["O", 0.9355, 0.4923, 0.3046], ["B", 0.8959, 0.0973, 0.5597], ["O", 0.5645, 0.6073, 0.5828], ["O", 0.7706, 0.7215, 0.5356], ["O", 0.9213, 0.6992, 0.2979], ["B", 0.7215, 0.6035, 0.5027], ["Ga", 0.2397, 0.75, 0.338], ["B", 0.9328, 0.4423, 0.351], ["O", 0.2048, 0.9163, 0.3457], ["Ga", 0.7093, 0.7343, 0.4078], ["B", 0.917, 0.2842, 0.6236], ["O", 0.4693, 0.9311, 0.6623], ["O", 0.6486, 0.0433, 0.3152], ["O", 0.1642, 0.2567, 0.3271], ["O", 0.686, 0.4839, 0.5271], ["O", 0.349, 0.0221, 0.7083], ["O", 0.0681, 0.8243, 0.5571], ["O", 0.9899, 0.5107, 0.8121], ["B", 0.4313, 0.4113, 0.825], ["B", 0.9351, 0.2398, 0.7827], ["B", 0.4772, 0.5566, 0.6228], ["O", 0.7119, 0.6149, 0.4538], ["O", 0.2239, 0.57, 0.8182], ["O", 0.9399, 0.0109, 0.5761], ["O", 0.749, 0.0736, 0.4356], ["O", 0.8307, 0.0715, 0.5141], ["B", 0.5119, 0.9843, 0.3271], ["O", 0.1601, 0.2342, 0.4987], ["O", 0.3543, 0.2716, 0.8435], ["B", 0.5338, 0.4788, 0.3521], ["B", 0.967, 0.8618, 0.6934], ["O", 0.5787, 0.8483, 0.2109], ["O", 0.5713, 0.6179, 0.3639], ["O", 0.8087, 0.1998, 0.8041], ["O", 0.5796, 0.468, 0.824], ["O", 0.2559, 0.1074, 0.5324], ["O", 0.2745, 0.5813, 0.3419], ["O", 0.5306, 0.7209, 0.7724], ["O", 0.9289, 0.5099, 0.6893], ["O", 0.6565, 0.2793, 0.4517], ["O", 0.4962, 0.1494, 0.5367], ["B", 0.8109, 0.412, 0.6662], ["Ga", 0.2392, 0.6519, 0.7578], ["O", 0.9033, 0.822, 0.3887], ["B", 0.8479, 0.1402, 0.4722], ["O", 0.9279, 0.7192, 0.7026], ["O", 0.9303, 0.101, 0.3545], ["B", 0.0421, 0.1254, 0.3267], ["B", 0.2941, 0.2748, 0.3346], ["B", 0.0103, 0.2242, 0.6942], ["Ga", 0.2101, 0.4988, 0.6475], ["O", 0.648, 0.9638, 0.7869], ["O", 0.5405, 0.6002, 0.6689], ["O", 0.1736, 0.6921, 0.5281], ["O", 0.5607, 0.6821, 0.2724], ["B", 0.5408, 0.2882, 0.6714], ["B", 0.2766, 0.227, 0.5045], ["Ga", 0.725, 0.6273, 0.6822], ["Ga", 0.2482, 0.132, 0.7031], ["Ga", 0.5194, 0.9855, 0.5368], ["O", 0.7881, 0.6661, 0.6189], ["O", 0.9598, 0.915, 0.4689], ["O", 0.3979, 0.8345, 0.7714], ["B", 0.031, 0.6535, 0.412], ["O", 0.4034, 0.4104, 0.3303], ["Ga", 0.9605, 0.8929, 0.5351], ["B", 0.7063, 0.6601, 0.5821], ["Ga", 0.1472, 0.3828, 0.4776], ["O", 0.4427, 0.9585, 0.2247], ["O", 0.8039, 0.3043, 0.3605], ["B", 0.1615, 0.5816, 0.5563], ["Ga", 0.459, 0.6702, 0.3241], ["O", 0.9551, 0.2653, 0.4551], ["O", 0.4526, 0.0655, 0.3374], ["Ga", 0.4608, 0.5689, 0.732], ["B", 0.9967, 0.6322, 0.293], ["O", 0.5983, 0.9529, 0.5879], ["O", 0.4262, 0.2915, 0.6864], ["B", 0.6309, 0.9378, 0.4456], ["O", 0.8058, 0.4438, 0.8693], ["O", 0.1431, 0.4643, 0.5341], ["O", 0.1595, 0.6854, 0.3977], ["O", 0.6712, 0.9125, 0.6643], ["O", 0.1373, 0.7056, 0.2821], ["B", 0.6705, 0.5182, 0.7856], ["O", 0.1211, 0.7026, 0.7315], ["B", 0.8079, 0.96, 0.6762], ["O", 0.405, 0.508, 0.8627], ["B", 0.0953, 0.515, 0.8408], ["Ga", 0.7179, 0.3848, 0.3993], ["O", 0.8934, 0.2048, 0.5837], ["O", 0.0813, 0.4763, 0.8883], ["Ga", 0.1874, 0.2848, 0.7726], ["O", 0.8165, 0.3187, 0.6352], ["B", 0.6176, 0.7579, 0.2309], ["O", 0.0922, 0.9667, 0.6848], ["O", 0.9497, 0.2634, 0.7332], ["B", 0.3513, 0.0691, 0.5396], ["O", 0.3709, 0.4254, 0.7786], ["O", 0.615, 0.4246, 0.3599], ["O", 0.0462, 0.2597, 0.8109], ["Ga", 0.5664, 0.3189, 0.4974], ["B", 0.312, 0.1531, 0.8159], ["O", 0.2362, 0.4657, 0.4205], ["O", 0.0396, 0.0216, 0.2993], ["B", 0.582, 0.9375, 0.6369], ["O", 0.6401, 0.5662, 0.7438], ["B", 0.175, 0.8083, 0.5447], ["O", 0.6201, 0.8289, 0.4204], ["O", 0.4034, 0.3158, 0.4853], ["O", 0.8356, 0.8551, 0.6923], ["O", 0.2859, 0.5605, 0.7107], ["O", 0.4352, 0.839, 0.3316], ["Ga", 0.9013, 0.222, 0.3876], ["B", 0.6805, 0.1036, 0.7858], ["B", 0.8597, 0.4888, 0.8239], ["B", 0.1891, 0.4894, 0.3783], ["O", 0.0444, 0.4126, 0.3669], ["O", 0.7973, 0.5237, 0.7871], ["O", 0.0382, 0.3288, 0.6523], ["B", 0.4518, 0.8387, 0.2201], ["O", 0.0148, 0.74, 0.4445], ["O", 0.3138, 0.1675, 0.3498], ["O", 0.5337, 0.9267, 0.4783], ["Ga", 0.0128, 0.8662, 0.3277], ["B", 0.9642, 0.8283, 0.4356], ["B", 0.3213, 0.0493, 0.3435], ["O", 0.148, 0.2408, 0.7066], ["O", 0.3169, 0.9296, 0.5479], ["B", 0.4497, 0.0396, 0.674], ["O", 0.5341, 0.1681, 0.653], ["O", 0.168, 0.6006, 0.6062], ["O", 0.3401, 0.4712, 0.6175], ["O", 0.3376, 0.7096, 0.2267], ["O", 0.9082, 0.0929, 0.674], ["B", 0.5292, 0.8403, 0.7762], ["O", 0.5896, 0.1411, 0.7682], ["H", 0.5327, 0.0406, 0.2188], ["H", 0.7476, 0.6882, 0.2256], ["H", 0.2518, 0.7086, 0.2363], ["H", 0.696, 0.1451, 0.3166], ["H", 0.489, 0.5997, 0.8641], ["H", 0.7125, 0.43, 0.8735], ["H", 0.9862, 0.4364, 0.9002], ["H", 0.3303, 0.527, 0.85]]}, "definitions": "The barrier for holes is the channel's valence edge less the insulator's, and that for electrons is the insulator's conduction edge less the channel's. By our own rule, the glass's valence edge passes over one filled level for every 20 anions, which in oxides usually puts it 0.2 to 0.7 eV under the highest, and with nitrogen can put it further. Its conduction edge passes over up to as many empty levels that are spread over fewer than ten atoms.", "run_times": ["r²SCAN and HSE06 on the channel in our DFT code, 2 runs (3 to 12 atoms): 8 to 30 s each on 16 vCPUs (AMD EPYC, Intel Xeon).", "melt, quench and vibrations of the glass with PET-MAD, 6 runs (125 atoms): 2,180 to 3,093 s each on 4 vCPUs (AMD EPYC).", "r²SCAN relaxation of the glass in our DFT code, 6 runs (125 atoms): 155 to 1,099 s each on 16 vCPUs (AMD EPYC, Intel Xeon).", "levels of the glass in our DFT code, once with HSE06 and twice with dielectric-dependent PBE0, 6 runs (125 atoms): 284 to 524 s each on 16 vCPUs (AMD EPYC).", "melt and quench of the film with PET-MAD, 16 runs (152 atoms): 1,976 to 7,142 s each on 4 vCPUs (AMD EPYC).", "relaxation of the sheet on the film with PET-MAD and D3, 16 runs (188 atoms): 478 to 788 s each on 4 vCPUs (AMD EPYC, Intel Xeon).", "r²SCAN+rVV10 relaxation of the stack in our DFT code, 16 runs (188 atoms): 61 to 130 s each on 16 vCPUs (AMD EPYC)."]}